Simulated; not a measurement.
{"formula": "Ba3Bi2MnO9", "space_group": "P-3m1", "property": "Bader charges", "method": {"name": "r²SCAN+U (U = 1.7 eV on Mn), with Bader's analysis of the density", "program": "our DFT code", "known_error": "In our tests on over 100 crystals, our DFT code's and VASP's mean charges of an element differed by 0.01 e in the median, and by about 0.3 e at most, in perchlorates, where our DFT code's match a calculation with all the electrons."}, "notes": ["A Bader charge is not an oxidation state: in a salt it's usually smaller, and in an alloy it also counts how the atoms share the space.", "Our own script averages the atoms' charges, and gives any maximum of the density on a bond between two like atoms of a non-metal or metalloid to those atoms.", "Electrons between the atoms, as in an electride, count as an atom's unless the density has a maximum there.", "The values leave out spin–orbit coupling.", "The remaining notes are on the crystal's structure and ground state.", "A non-collinear magnetic order, of which none was calculated, may be lower.", "r²SCAN+U can choose the wrong magnetic order, or give one to a crystal that really has none."], "caution": "The crystal's structure or ground state is in some doubt; see the notes after the results.", "values": {"mean_charges_e": {"Ba": 1.59, "Bi": 2.33, "Mn": 1.89, "O": -1.26}, "mean_basin_volumes_Å3": {"Ba": 22.6, "Bi": 13.2, "Mn": 7.5, "O": 13.5}}, "structure": {"cell": {"a": 5.937, "c": 7.298}, "sites": [["Ba", "1a", 0, 0, 0], ["Ba", "2d", "1/3", "2/3", 0.3387], ["Bi", "2d", "1/3", "2/3", 0.8199], ["Mn", "1b", 0, 0, 0.5], ["O", "3e", 0.5, 0, 0], ["O", "6i", 0.1584, 0.8416, 0.6577]], "relaxed_in": "r²SCAN+U (U = 1.7 eV on Mn)", "starting_structure": "a calculated one from the Open Quantum Materials Database"}, "ground_state": {"method": "r²SCAN+U", "program": "our DFT code", "energy_above_hull_meV_per_atom": 41, "magnetic_order": "antiferromagnetic"}, "notes_on_the_results": {"notes": ["The remaining notes are on the crystal's structure and ground state.", "In its magnetic order, a distortion strains the crystal by up to 0.3% and shifts atoms by up to 0.03 Å, which is averaged out in the structure that is given.", "The crystal comes out as a metal with its U, which suits insulators: a U favours moments, and an order of charges or orbitals that would open a gap can be missed."]}, "run_times": {"this_property": ["Our DFT code, r²SCAN+U single point with Bader charges (30 atoms, 225 k-points, spin-polarised): 87 s on 16 vCPUs (AMD EPYC)."]}}